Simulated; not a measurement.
{"formula": "W3CoB4", "space_group": "Pmm2", "property": "optical response and colour of a metal", "method": {"name": "r²SCAN", "program": "dft", "known_error": "In our tests on 21 metals, its reflectance near 633 nm missed the measured one by 4 percentage points in the median, but by 19 to 28 in copper, TiN and AuAl₂, and in an earlier test by 38 in VN."}, "notes": ["The spectrum is that of independent particles, without local fields or spin–orbit coupling. The free electrons' damping isn't calculated, but taken as 0.1 eV. The transitions between bands are smeared by 0.1 eV, and their lifetimes, which would smooth peaks and dips, are left out.", "A reflectance is a flat surface's at normal incidence, and the colour is that of its mirror reflection in daylight. They and ε are means over polarisations. The film is free-standing and has that mean ε, and the sunlight is AM1.5G. The sphere is far smaller than the wavelength, and a value for a range is a mean over photon energy.", "The lowest plasmon is taken as the first energy at which ε₁ rises through zero with an ε₂ under 2, or under 5 if that zero is sharp.", "The remaining notes are on the crystal's structure and ground state.", "r²SCAN puts the magnetic metals Cr, Fe and Co too low in energy beside many of their compounds, so one that has been made can seem unstable, most of all where that element is among its competing phases."], "values": {"unscreened_plasma_energy_of_free_electrons_eV": 4.12, "least_unscreened_plasma_energy_over_polarisations_eV": 2.99, "polarisation_of_plasmon_and_onset": "along a", "lowest_plasmon_eV": null, "interband_onset_eV": null, "reflectance_percent": {"450 nm": 50, "550 nm": 53, "633 nm": 55, "650 nm": 57}, "permittivity_at_633_nm": {"ε1": 0.57, "ε2": 23}, "interband_ε2": {"0.5 eV": 47, "0.75 eV": 49, "1 eV": 54, "1.25 eV": 46, "1.5 eV": 32, "2 eV": 22, "3 eV": 16, "5 eV": 13}, "colour_CIELAB": {"L*": 78, "a*": -1, "b*": 4, "C*": 4}, "sunlight_absorbed_by_an_opaque_piece_percent": 41, "daylight_through_a_10_nm_film_percent": 20, "width_of_hyperbolic_range_eV": 0.0, "absorption_of_a_small_sphere_in_water_um2_per_um3": {"400 to 700 nm": 13, "700 to 1350 nm": 4.0}, "mean_interband_ε2_from_800_to_2500_nm": 46}, "structure": {"cell": {"a": 3.063, "b": 3.122, "c": 8.176}, "sites": [["W", "1a", 0, 0, 0], ["W", "1b", 0, 0.5, 0.4861], ["W", "1c", 0.5, 0, 0.6996], ["Co", "1d", 0.5, 0.5, 0.2189], ["B", "1a", 0, 0, 0.2717], ["B", "1b", 0, 0.5, 0.7915], ["B", "1c", 0.5, 0, 0.3919], ["B", "1d", 0.5, 0.5, 0.9225]], "relaxed_in": "r²SCAN", "starting_structure": "a guess, made by putting other elements into another crystal's structure, and relaxing or resizing it with learned potentials"}, "ground_state": {"method": "r²SCAN", "program": "dft", "energy_above_hull_meV_per_atom": 85, "magnetic_order": "none"}, "notes_on_the_results": {"notes": ["The free electrons' plasma energy is 4.12 eV (5.3 along a, 3.7 along b and 3.0 along c). The plasmon is given for light polarised along a, where the crystal conducts best. That polarisation's ε₁ first rises through zero at 1.75 eV, but with an ε₂ of 22 that is too damped to count as a plasmon. That polarisation has no plasmon up to 24 eV.", "Up to 8 eV, the mean ε₂ of the transitions between bands has a local peak of 54 at 1.0 eV. For light polarised along a, the ε₂ of the transitions between bands is already over 1 at 0.3 eV, the lowest energy that is looked at, so no onset is given.", "At 633 nm, by axis, ε is 2.6 + 21i along a, 3.7 + 23i along b and −4.6 + 24i along c. Depending on the polarisation, it reflects 52% along a, 53% along b and 60% along c, a contrast of 8 points.", "The absorption of a small sphere of it in water has no strong, clear peak between 0.5 and 5 eV, but rises to 34 μm² per μm³ by 5 eV. The sphere's plasmon needs ε₁ near −3.5 and a small ε₂.", "From 0.31 eV to 1.30 eV, ε₁ is negative for one polarisation and positive for another, and that is the widest of several such stretches. But to count as hyperbolic it has to be larger in size than ε₂ in both, and no such range is 0.05 eV wide. Within that stretch it comes nearest at 0.63 eV, where ε is −33 + 46i along a, 18 + 62i along b and 37 + 57i along c."]}, "run_times": {"this_property": ["r²SCAN single point with independent-particle optics (8 atoms, 792 k-points, 396-point k-mesh for the optics, 85 bands, k·p interpolation between the k-points): 1.9 min on 4 vCPUs (Intel Xeon)."]}}